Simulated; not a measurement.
{"formula": "KPdH2Cl8", "space_group": "P-1", "property": "effective masses", "method": {"name": "r²SCAN+rVV10 without spin–orbit coupling or phonons, as the bare bands' conductivity masses, averaged over each edge's carriers at 300 K", "program": "The DFT code and BoltzTraP2 26.3.1"}, "notes": ["A carrier's mass is the harmonic mean over directions.", "The distance to the next band is the least at one k-point, among the states within 0.1 eV of the edge.", "A density-of-states mass is that of one band with both spins which would hold as many carriers.", "The moments are held in their order, which a real crystal may have lost at 300 K. Another order, even of nearly the same energy, can halve or double a heavy mass.", "Values are capped at 50 mₑ. A heavier mass is only rough, and the interpolation's noise can make it far too light.", "Coordinates of k are in the reciprocal axes of the conventional cell.", "The remaining notes are on the crystal's structure and ground state.", "Where the moments lie on non-metals, the gap in r²SCAN+rVV10 can be far narrower than a hybrid functional's.", "r²SCAN+rVV10 can choose the wrong magnetic order, or give one to a crystal that really has none."], "caution": "Some of these results are doubtful; see the notes after them.", "structure": {"cell": {"a": 5.894, "b": 6.053, "c": 8.463, "alpha": 82.47, "beta": 84.39, "gamma": 67.4}, "sites": [["K", "1a", 0, 0, 0], ["Pd", "1b", 0, 0, 0.5], ["H", "2i", 0.1816, 0.3163, 0.1717], ["Cl", "2i", 0.1443, 0.6903, 0.7027], ["Cl", "2i", 0.2629, 0.7501, 0.3177], ["Cl", "2i", 0.2851, 0.1538, 0.5546], ["Cl", "2i", 0.3328, 0.3159, 0.0462]], "relaxed_in": "r²SCAN+rVV10", "starting_structure": "a calculated one from the Alexandria database"}, "values": {"electron_mass_mₑ": 6.4, "electron_masses_by_direction_mₑ": {"along a": 2.4, "at 8° from the normal to the ac plane": 20, "at 2° from the normal to the ab plane": "over 50"}, "electron_density_of_states_mass_mₑ": 7.8, "effective_density_of_conduction_states_at_300_K_per_cm3": 5.4e+20, "conduction_bottom_at": "near k = (−0.18, 0.45, 0.35)", "distance_to_the_next_conduction_band_of_its_spin_eV": 0.84, "distance_to_the_conduction_bottom_of_the_other_spin_eV": 0.69, "hole_mass_mₑ": 4.4, "hole_masses_by_direction_mₑ": {"at 9° from a": 1.9, "at 14° from the normal to the ac plane": 7.6, "at 6° from the normal to the ab plane": 29}, "hole_density_of_states_mass_mₑ": 3.9, "effective_density_of_valence_states_at_300_K_per_cm3": 2e+20, "valence_top_at": "near k = (0.01, 0.1, −0.19)", "distance_to_the_next_valence_band_of_its_spin_eV": 0.08, "distance_to_the_valence_top_of_the_other_spin_eV": 0.12}, "ground_state": {"method": "r²SCAN+rVV10", "program": "dft", "energy_above_hull_meV_per_atom": 79, "magnetic_order": "ferromagnetic", "kind_of_order_is_decided_in_this_method": false}, "notes_on_the_results": {"notes": ["Electrons, whose edge lies at a point near k = (−0.18, 0.45, 0.35): 2.42 mₑ along a, 20.1 at 8° from the normal to the ac plane and 340 at 2° from the normal to the ab plane, with a harmonic mean of 6.43. Their density-of-states mass, that of one band with both spins which would hold as many carriers as all their valleys do, is 7.75 mₑ. At the edge's own wavevector, the next band of its spin lies 0.98 eV higher. Among the states within 0.1 eV of the edge, that vertical distance falls to about 0.84 eV. The other spin's edge lies about 0.69 eV higher.", "HSE06 puts the valence top at Γ, so the holes' masses may differ from these.", "The gap of these bands, 0.80 eV, is well under HSE06's, 1.60, so their edges may be other states than the real ones, or have other shapes.", "The remaining notes are on the crystal's structure and ground state.", "The crystal's strongest bonds, judged by their lengths, formed layers before its relaxation, and now form a three-dimensional network.", "The magnetic order is undecided, since the lowest states are too close to rank with confidence."], "on_the_method": {"known_error": "We have no test on magnets or on bands as narrow as its electrons' and holes', whose masses depend strongly on the functional, and whose real carriers often hop as small polarons."}}, "run_times": {"this_property": ["r²SCAN+rVV10 single point with band energies, 6 runs (12 atoms, 144 k-points, spin-polarised): from 8 s (bands at 2 k-points) to 25 s (bands at 320 k-points) on 16 vCPUs (AMD EPYC), summing to 1.7 min.", "BoltzTraP2, band interpolation and Boltzmann transport (12 atoms, 10 bands, 404 irreducible k-points): 11 s on 4 vCPUs (AMD EPYC).", "Together these used 27 vCPU-minutes."]}}